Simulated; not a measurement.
{"formula": "CuNiCoS4", "space_group": "Imma", "property": "plasma frequency and Fermi velocity", "method": {"name": "r²SCAN", "program": "The DFT code and BoltzTraP2 26.3.1", "known_error": "In our tests on 28 metals, its plasma frequencies missed the measured ones by 13% in the median and were mostly too high, most of all in the magnets Fe and FeSn, at 1.7 and 2.6 times the measured."}, "notes": ["BoltzTraP2 interpolated the bands from 428 irreducible k-points. The sums over the Fermi surface are at 300 K, without spin–orbit coupling. The plasma frequency is Drude's, unscreened. All electrons are taken to have one mean free path λ, which isn't calculated. Correlations that make electrons heavier are left out."], "structure": {"cell": {"a": 6.672, "b": 6.748, "c": 9.457}, "sites": [["Cu", "4e", 0, 0.25, 0.6277], ["Ni", "4a", 0, 0, 0], ["Co", "4c", 0.25, 0.25, 0.25], ["S", "8h", 0, 0.0269, 0.2396], ["S", "8i", 0.2273, 0.25, 0.0131]], "relaxed_in": "r²SCAN", "starting_structure": "a calculated one from the Materials Project"}, "values": {"plasma_frequency_eV": 1.52, "rms_fermi_velocity_1e5_m_per_s": 2.07, "resistivity_times_mean_free_path_1e-16_ohm_m2": 46.7, "lowest_plasma_frequency_eV": 1.46, "highest_plasma_frequency_eV": 1.59, "resistivity_times_mean_free_path_along_best_axis_1e-16_ohm_m2": 44.0, "resistivity_times_mean_free_path_along_worst_axis_1e-16_ohm_m2": 48.4}, "ground_state": {"method": "r²SCAN", "program": "dft", "energy_above_hull_meV_per_atom": 0, "magnetic_order": "none"}, "notes_on_the_results": {"notes": ["The plasma frequency is 1.59 eV along a, 1.51 along b and 1.46 along c, with a root mean square of 1.52. On their own k-mesh, these sums have 0.31 states per eV and atom at the Fermi level.", "The resistivity times λ is 44.0 × 10⁻¹⁶ Ω m² along a, 47.8 along c and 48.4 along b, with a harmonic mean of 46.7."]}, "run_times": {"this_property": ["r²SCAN single point with band energies, 5 runs (14 atoms, 6×6×6 k-mesh): from 10 s (bands at 64 k-points) to 27 s (bands at 320 k-points) on 16 vCPUs (AMD EPYC), summing to 96 s.", "BoltzTraP2, band interpolation and Boltzmann transport, 3 runs (14 atoms, 6 bands): from 3 s (64 irreducible k-points) to 3 s (428 irreducible k-points) on 4 vCPUs (AMD EPYC), summing to 9 s.", "Together these used 26 vCPU-minutes."]}}